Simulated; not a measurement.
{"formula": "BaI2", "space_group": "Pnma", "property": "relaxed structure and ground state", "method": {"name": "PBE", "program": "dft", "in_general": "The crystal is relaxed with density functional theory in a plane-wave PAW code, using PBE, a GGA functional, with spin. DFT starts from a learned potential's guess (PET-MAD or PET-OMat) where that lies near the starting structure, and from the starting structure too where the guess goes far. A few collinear magnetic orders are tried wherever a moment survives, and the relaxation keeps the starting symmetry unless such an order lowers it. All this is at 0 K, for perfectly ordered crystals, without zero-point energy, spin–orbit coupling, a Hubbard U or long-range dispersion forces.", "caveats": ["Spin–orbit coupling, which is left out, may narrow this gap. In our tests on 207 iodides, pooled over methods from PBE and r²SCAN to hybrids and G₀W₀, it took 0.2 eV off the gap in the median, and up to 0.5."]}, "structure": {"cell": {"a": 8.969, "b": 5.43, "c": 10.84}, "sites": [["Ba", "4c", 0.2435, 0.25, 0.1093], ["I", "4c", 0.0181, 0.25, 0.837], ["I", "4c", 0.1415, 0.25, 0.4234]], "relaxed_in": "PBE", "starting_structure": "a measured one from the Crystallography Open Database", "before_relaxation": {"space_group": "Pnma", "cell": {"a": 8.922, "b": 5.304, "c": 10.695}, "sites": [["Ba", "4c", 0.2366, 0.25, 0.1215], ["I", "4c", 0.029, 0.25, 0.8387], ["I", "4c", 0.1393, 0.25, 0.4265]]}}, "values": {"volume_Å3_per_atom": 43.99, "density_g_per_cm3": 4.92, "formation_energy_eV_per_atom": -1.82, "band_gap_eV": 3.52, "least_direct_gap_eV": 3.52, "magnetic_order": "none"}, "measured": ["Measured at an unlisted temperature: a = 8.922 Å, b = 5.304 Å and c = 10.695 Å (Brackett et al., Journal of Physical Chemistry 67, 2132, 1963; COD 1527184). The relaxed volume is 4.3% larger. In the measured cell, the relaxed fractional coordinates put every atom within 0.15 Å of its measured place."], "notes_on_the_results": {"notes": ["Relaxed BaI₂: space group Pnma, 12 atoms in the primitive cell, 43.99 Å³ per atom, 4.92 g/cm³", "Neighbours: Ba has 9 I (7 at 3.53 to 3.64 and 2 at 4.25 Å). I1 has 5 Ba (1 at 3.58, 2 at 3.64 and 2 at 4.25 Å). I2 has 4 Ba (3 at 3.53 and 1 at 3.59 Å).", "Formation energy: −1.820 eV per atom, from bcc Ba (space group Im-3m) and solid I₂ (space group Cmce).", "Magnetism: no moments survive from a start with parallel spins.", "Band gap (PBE): 3.52 eV, direct, at Γ. The valence bands are as high at a point near k = (0.33, 0.2, 0), to within 0.01 eV. Spin–orbit coupling, which is left out, may narrow this gap. In our tests on 207 iodides, pooled over methods from PBE and r²SCAN to hybrids and G₀W₀, it took 0.2 eV off the gap in the median, and up to 0.5. Here k is in the reciprocal axes of the conventional cell."]}, "run_times": {"this_calculation": ["PBE single point (12 atoms, 24 k-points, spin-polarised): 14 s on 4 vCPUs (AMD EPYC).", "PBE relaxation (12 atoms, 24 k-points, 6 steps): 17 s on 4 vCPUs (AMD EPYC).", "PBE relaxation (12 atoms, 90 k-points, 2 steps): 6 s on 16 vCPUs (AMD EPYC).", "PBE single point with band energies, 2 runs (12 atoms, 24 k-points): 9 s (bands at 14 k-points) and 20 s (bands at 59 k-points) on 4 vCPUs (AMD EPYC).", "Together these used 5.6 vCPU-minutes."]}}